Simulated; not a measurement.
{"series": "the step H in the O vacancy → the vacancy + H on a nearby anion, in a cell of charge +1, at the O vacancy of amorphous Al₂O₃ in a stack of Al₂O₃ on GaN(0001), by its depth at interface 2, the N face, (000-1), of GaN under Al₂O₃", "what_changes": "its depth, and with it the local bonds and strain, which differ from site to site", "about": "These values are gathered from the members' own records, and the series may have further members that aren't given here. A pair of members is compared in the methods that have both. The methods disagree on it if two put it in opposite orders, each by more than any stated margin, and it's otherwise too close to tell if one is within that margin. Signs are counted likewise. A percentage is null where the mean size is within the margin. Agreement between methods doesn't show that they're right.", "quantities": [{"quantity": "the barrier from the start, in eV", "methods_and_checks": ["Plane-wave PAW DFT, with waves that fade out about a cutoff of 510 eV and end at 561, the one k-point (¼, ¼, ¼) and 0.01 eV of Gaussian smearing. A learned potential proposed each route, and r²SCAN and HSE06 each relaxed its ends and its elastic band, unless a member's note says otherwise. The other hybrids are single points on HSE06's path, and the other functionals on r²SCAN's. Each member has its own lowest route, so the partner atoms can differ, as well as what the series changes. A route has a start and an end. Each is this route's own local minimum, with the reactants or the products side by side, and their lowest form can lie well under it. Against 10 measured activation energies of H₂'s reaction with dangling bonds and of the H's loss, with zero-point terms, HSE06 was 0.35 eV off on average (16% of their size). That missed our marks, but beat predicting no change between like cases. The others' mean misses were: HISS 0.36 eV (17%), r²SCAN 0.39 eV (18%). At the Si and Ge of a channel, its barriers counted from H₂ in the gas were on average 0.33 eV too low (21%), and its energies to free an H atom 0.48 eV too high (18%). Some of the measured barriers count from H₂ dissolved in the oxide, which could move that first error by 0.1 eV (6%) either way. Those are all in Si, SiGe, SiC or SiO₂, and no other material's, passivant's or step's energy was checked. On Al₂O₃ on GaN(0001): The disorder of so small a cell leaves a built-in field of about 0.9 V/nm in the film, in HSE06, which shifts its levels with depth. The Al₂O₃ has partly ordered, following the crystal, with its O in five planes, so it is no true glass, though its band edges are taken as the glass's."], "members": [{"member": "at a depth of 1.1 Å (O187, which was bonded to three Al)", "HSE06": 2.16, "HISS": 2.41, "r²SCAN": 2.19}, {"member": "at a depth of 1.7 Å (O254, which was bonded to three Al)", "note": "In HSE06 the program warned that an end may lie above its minimum, which would make the barrier from it too low. In HSE06 the path passes a well of at least 0.71 eV, so it is more than one step, and only one of its tops was climbed. In HSE06 the path dips at least 0.71 eV under its end on that side of the top, so the barrier from that dip is higher.", "HSE06": 2.99, "HISS": 3.09, "r²SCAN": 3.22}, {"member": "at a depth of 2.9 Å (O184, which was bonded to three Al)", "note": "In r²SCAN another route's end, with the products placed otherwise, lies 0.29 eV under this one's, so the barrier from there is that much higher.", "HSE06": 2.33, "HISS": 2.64, "r²SCAN": 2.37}, {"member": "at a depth of 4.7 Å (O263, which was bonded to three Al)", "note": "The two paths differ in whether Al178–O217 changes, so some of the functionals' spread may come from that.", "HSE06": 3.15, "HISS": 3.41, "r²SCAN": 3.23}], "agreement": {"margin": 0.05, "all methods": {"on_each_member's_sign": {"agree": 4, "disagree": 0}, "on_each_pair's_order": {"agree": 5, "disagree": 0, "too_close_to_tell": 1}}, "HISS against HSE06": {"on_each_member's_sign": {"agree": 4, "disagree": 0}, "on_each_pair's_order": {"agree": 6, "disagree": 0}, "mean_difference": 0.23, "mean_absolute_difference_as_percent_of_the_mean_size": 8.7, "mean_absolute_difference_in_changes_between_members_as_percent_of_their_mean_size": 17.6}, "r²SCAN against HSE06": {"on_each_member's_sign": {"agree": 4, "disagree": 0}, "on_each_pair's_order": {"agree": 5, "disagree": 0, "too_close_to_tell": 1}, "mean_difference": 0.095, "mean_absolute_difference_as_percent_of_the_mean_size": 3.6, "mean_absolute_difference_in_changes_between_members_as_percent_of_their_mean_size": 17.6}}}, {"quantity": "the reverse barrier, in eV", "methods_and_checks": ["Plane-wave PAW DFT, with waves that fade out about a cutoff of 510 eV and end at 561, the one k-point (¼, ¼, ¼) and 0.01 eV of Gaussian smearing. A learned potential proposed each route, and r²SCAN and HSE06 each relaxed its ends and its elastic band, unless a member's note says otherwise. The other hybrids are single points on HSE06's path, and the other functionals on r²SCAN's. Each member has its own lowest route, so the partner atoms can differ, as well as what the series changes. A route has a start and an end. Each is this route's own local minimum, with the reactants or the products side by side, and their lowest form can lie well under it. Against 10 measured activation energies of H₂'s reaction with dangling bonds and of the H's loss, with zero-point terms, HSE06 was 0.35 eV off on average (16% of their size). That missed our marks, but beat predicting no change between like cases. The others' mean misses were: HISS 0.36 eV (17%), r²SCAN 0.39 eV (18%). At the Si and Ge of a channel, its barriers counted from H₂ in the gas were on average 0.33 eV too low (21%), and its energies to free an H atom 0.48 eV too high (18%). Some of the measured barriers count from H₂ dissolved in the oxide, which could move that first error by 0.1 eV (6%) either way. Those are all in Si, SiGe, SiC or SiO₂, and no other material's, passivant's or step's energy was checked. On Al₂O₃ on GaN(0001): The disorder of so small a cell leaves a built-in field of about 0.9 V/nm in the film, in HSE06, which shifts its levels with depth. The Al₂O₃ has partly ordered, following the crystal, with its O in five planes, so it is no true glass, though its band edges are taken as the glass's."], "members": [{"member": "at a depth of 1.1 Å (O187, which was bonded to three Al)", "HSE06": 0.85, "HISS": 1.09, "r²SCAN": 0.69}, {"member": "at a depth of 1.7 Å (O254, which was bonded to three Al)", "note": "In HSE06 the program warned that an end may lie above its minimum, which would make the barrier from it too low. In HSE06 the path passes a well of at least 0.71 eV, so it is more than one step, and only one of its tops was climbed. In HSE06 the path dips at least 0.71 eV under its end on that side of the top, so the barrier from that dip is higher.", "HSE06": 0.36, "HISS": 0.3, "r²SCAN": 0.43}, {"member": "at a depth of 2.9 Å (O184, which was bonded to three Al)", "note": "In r²SCAN another route's end, with the products placed otherwise, lies 0.29 eV under this one's, so the barrier from there is that much higher.", "HSE06": 0.53, "HISS": 0.62, "r²SCAN": 0.36}, {"member": "at a depth of 4.7 Å (O263, which was bonded to three Al)", "note": "The two paths differ in whether Al178–O217 changes, so some of the functionals' spread may come from that.", "HSE06": 0.32, "HISS": 0.31, "r²SCAN": 0.23}], "agreement": {"margin": 0.05, "all methods": {"on_each_member's_sign": {"agree": 4, "disagree": 0}, "on_each_pair's_order": {"agree": 4, "disagree": 1, "too_close_to_tell": 1}}, "HISS against HSE06": {"on_each_member's_sign": {"agree": 4, "disagree": 0}, "on_each_pair's_order": {"agree": 5, "disagree": 0, "too_close_to_tell": 1}, "mean_difference": 0.065, "mean_absolute_difference_as_percent_of_the_mean_size": 19.4, "mean_absolute_difference_in_changes_between_members_as_percent_of_their_mean_size": 56.8}, "r²SCAN against HSE06": {"on_each_member's_sign": {"agree": 4, "disagree": 0}, "on_each_pair's_order": {"agree": 4, "disagree": 1, "too_close_to_tell": 1}, "mean_difference": -0.0875, "mean_absolute_difference_as_percent_of_the_mean_size": 23.8, "mean_absolute_difference_in_changes_between_members_as_percent_of_their_mean_size": 44.9}}}, {"quantity": "the reaction energy, in eV", "methods_and_checks": ["Plane-wave PAW DFT, with waves that fade out about a cutoff of 510 eV and end at 561, the one k-point (¼, ¼, ¼) and 0.01 eV of Gaussian smearing. A learned potential proposed each route, and r²SCAN and HSE06 each relaxed its ends and its elastic band, unless a member's note says otherwise. The other hybrids are single points on HSE06's path, and the other functionals on r²SCAN's. Each member has its own lowest route, so the partner atoms can differ, as well as what the series changes. A route has a start and an end. Each is this route's own local minimum, with the reactants or the products side by side, and their lowest form can lie well under it. Against 10 measured activation energies of H₂'s reaction with dangling bonds and of the H's loss, with zero-point terms, HSE06 was 0.35 eV off on average (16% of their size). That missed our marks, but beat predicting no change between like cases. The others' mean misses were: HISS 0.36 eV (17%), r²SCAN 0.39 eV (18%). At the Si and Ge of a channel, its barriers counted from H₂ in the gas were on average 0.33 eV too low (21%), and its energies to free an H atom 0.48 eV too high (18%). Some of the measured barriers count from H₂ dissolved in the oxide, which could move that first error by 0.1 eV (6%) either way. Those are all in Si, SiGe, SiC or SiO₂, and no other material's, passivant's or step's energy was checked. On Al₂O₃ on GaN(0001): The disorder of so small a cell leaves a built-in field of about 0.9 V/nm in the film, in HSE06, which shifts its levels with depth. The Al₂O₃ has partly ordered, following the crystal, with its O in five planes, so it is no true glass, though its band edges are taken as the glass's."], "members": [{"member": "at a depth of 1.1 Å (O187, which was bonded to three Al)", "HSE06": 1.31, "HISS": 1.32, "r²SCAN": 1.5}, {"member": "at a depth of 1.7 Å (O254, which was bonded to three Al)", "note": "In HSE06 the program warned that an end may lie above its minimum, which would make the barrier from it too low. In HSE06 the path passes a well of at least 0.71 eV, so it is more than one step, and only one of its tops was climbed. In HSE06 the path dips at least 0.71 eV under its end on that side of the top, so the barrier from that dip is higher.", "HSE06": 2.63, "HISS": 2.79, "r²SCAN": 2.8}, {"member": "at a depth of 2.9 Å (O184, which was bonded to three Al)", "note": "In r²SCAN another route's end, with the products placed otherwise, lies 0.29 eV under this one's, so the barrier from there is that much higher.", "HSE06": 1.8, "HISS": 2.02, "r²SCAN": 2.0}, {"member": "at a depth of 4.7 Å (O263, which was bonded to three Al)", "note": "The two paths differ in whether Al178–O217 changes, so some of the functionals' spread may come from that.", "HSE06": 2.84, "HISS": 3.1, "r²SCAN": 3.0}], "agreement": {"margin": 0.05, "all methods": {"on_each_member's_sign": {"agree": 4, "disagree": 0}, "on_each_pair's_order": {"agree": 6, "disagree": 0}}, "HISS against HSE06": {"on_each_member's_sign": {"agree": 4, "disagree": 0}, "on_each_pair's_order": {"agree": 6, "disagree": 0}, "mean_difference": 0.163, "mean_absolute_difference_as_percent_of_the_mean_size": 7.6, "mean_absolute_difference_in_changes_between_members_as_percent_of_their_mean_size": 14.9}, "r²SCAN against HSE06": {"on_each_member's_sign": {"agree": 4, "disagree": 0}, "on_each_pair's_order": {"agree": 6, "disagree": 0}, "mean_difference": 0.18, "mean_absolute_difference_as_percent_of_the_mean_size": 8.4, "mean_absolute_difference_in_changes_between_members_as_percent_of_their_mean_size": 2.6}}}]}